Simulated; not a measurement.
{"formula": "Pd8ZnSb2", "space_group": "C2/m", "property": "Mössbauer parameters", "of": {"nucleus": "121Sb"}, "method": {"name": "r²SCAN", "program": "dft", "known_error": "In our tests its isomer shifts missed 16 measured ones by 0.5 mm/s on average, and its quadrupole couplings missed 83 measured ones of various elements, three of them Sb's, by 10% in the median."}, "notes": ["The parameters are for atoms at rest. Velocities are for the γ ray of 37.13 keV. The coupling is eQVzz, for the ground level's tabulated quadrupole moment Q of −543 mb (Stone, IAEA, INDC(NDS)-0833, 2021).", "The isomer shift is against InSb, from the density at the nucleus by a straight line that is fitted to the measured shifts of 16 sites. In our tests that line put InSb itself at +0.47 mm/s, and not at zero. How well it ranks similar crystals hasn't been tested.", "Spin–orbit coupling is left out, which can move the gradients at and beside Sb. In our tests it moved some heavy elements' by next to nothing, and Bi's in Bi₂Se₃ by over half."], "values": {"sites": {"Sb": {"isomer_shift_mm_per_s": 1.56, "quadrupole_coupling_mm_per_s": -2.89, "Vzz_1e21_V_per_m2": 6.6, "asymmetry": 0.36, "Vzz_axis": "along a"}}}, "structure": {"cell": {"a": 14.135, "b": 4.288, "c": 6.464, "beta": 113.93}, "sites": [["Pd", "4i", 0.0892, 0, 0.4363], ["Pd", "4i", 0.169, 0, 0.9355], ["Pd", "4i", 0.3185, 0, 0.7419], ["Pd", "4i", 0.4731, 0, 0.1974], ["Zn", "2a", 0, 0, 0], ["Sb", "4i", 0.3228, 0, 0.3326]], "relaxed_in": "r²SCAN", "starting_structure": "a calculated one from the Alexandria database"}, "ground_state": {"method": "r²SCAN", "program": "dft", "energy_above_hull_meV_per_atom": 52, "magnetic_order": "none"}, "notes_on_the_results": {"notes": ["By Löwdin's projections, Sb's valence shell holds 1.55 s and 3.26 p electrons, of which the p orbital along the axis of Vzz holds 1.04 electrons, and the two across it 1.11 each on average. These counts move charge from anions to cations, so they compare only between sites with like neighbours, and to about 0.03 electron. In our tests an imbalance of under 0.2 electron followed the gradient poorly. In a few test crystals an s electron was worth about −19 mm/s of shift, and a p electron +1.", "The remaining notes are on the crystal's structure and ground state.", "Another structure of this formula, one from Alexandria in space group Immm, lies 33 meV per atom below the crystal."]}, "run_times": {"this_property": ["r²SCAN single point with electric field gradients, 2 runs (11 atoms): 13 s (1,024 k-points) and 16 s (512 k-points) on 16 vCPUs.", "r²SCAN single point (11 atoms, 512 k-points): 32 s on 16 vCPUs (Intel Xeon).", "Together these used 16 vCPU-minutes."]}}